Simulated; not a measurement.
{"series": "Responses to fields and strains: AlN with 8 X on cation sites and 8 Zr on cation sites, in a cell of 48 formula units, as a film at 0% strain", "what_changes": "the element X", "about": "These values are gathered from the members' own records, and the series may have further members that aren't given here. A pair of members is compared in the methods that have both. The methods disagree on it if two put it in opposite orders, each by more than any stated margin, and it's otherwise too close to tell if one is within that margin. Signs are counted likewise. A percentage is null where the mean size is within the margin. Agreement between methods doesn't show that they're right.", "quantities": [{"quantity": "the wurtzite phase's static permittivity along c", "methods_and_checks": ["DFT, for one domain at 0 K, from structures that the learned potential PET-MAD proposed. Each functional has its own relaxations. Against measurements, the static permittivity of stress-free cells in r²SCAN+rVV10 had errors of −35 to +15% (9 values) in AlN and its alloys."], "members": [{"member": "Mg", "r²SCAN+rVV10": 12.79, "r²SCAN": 12.78, "PBEsol": 13.75, "LDA": 13.54}, {"member": "Ca", "r²SCAN+rVV10": 13.37, "r²SCAN": 13.72, "PBEsol": 14.15, "LDA": 13.76}, {"member": "Zn", "r²SCAN+rVV10": 13.8, "r²SCAN": 13.9, "PBEsol": 14.91, "LDA": 14.53}], "agreement": {"margin": 0.05, "all methods": {"on_each_member's_sign": {"agree": 3, "disagree": 0}, "on_each_pair's_order": {"agree": 3, "disagree": 0}}, "r²SCAN against r²SCAN+rVV10": {"on_each_member's_sign": {"agree": 3, "disagree": 0}, "on_each_pair's_order": {"agree": 3, "disagree": 0}, "mean_difference": 0.147, "mean_absolute_difference_as_percent_of_the_mean_size": 1.2, "mean_absolute_difference_in_changes_between_members_as_percent_of_their_mean_size": 35.6}, "PBEsol against r²SCAN+rVV10": {"on_each_member's_sign": {"agree": 3, "disagree": 0}, "on_each_pair's_order": {"agree": 3, "disagree": 0}, "mean_difference": 0.95, "mean_absolute_difference_as_percent_of_the_mean_size": 7.1, "mean_absolute_difference_in_changes_between_members_as_percent_of_their_mean_size": 32.7}, "LDA against r²SCAN+rVV10": {"on_each_member's_sign": {"agree": 3, "disagree": 0}, "on_each_pair's_order": {"agree": 3, "disagree": 0}, "mean_difference": 0.623, "mean_absolute_difference_as_percent_of_the_mean_size": 4.7, "mean_absolute_difference_in_changes_between_members_as_percent_of_their_mean_size": 35.6}}}, {"quantity": "the wurtzite phase's e33, in C/m²", "methods_and_checks": ["DFT, for one domain at 0 K, from structures that the learned potential PET-MAD proposed. Each functional has its own relaxations. Against measurements, the constants e of stress-free cells in r²SCAN+rVV10 had errors of −13 to +24% (14 values) in AlN and its alloys."], "members": [{"member": "Mg", "r²SCAN+rVV10": 2.37, "r²SCAN": 2.29, "PBEsol": 2.49, "LDA": 2.62}, {"member": "Ca", "r²SCAN+rVV10": 1.8, "r²SCAN": 1.67, "PBEsol": 1.93, "LDA": 2.08}, {"member": "Zn", "r²SCAN+rVV10": 2.09, "r²SCAN": 2.01, "PBEsol": 2.22, "LDA": 2.33}], "agreement": {"margin": 0.015, "all methods": {"on_each_member's_sign": {"agree": 3, "disagree": 0}, "on_each_pair's_order": {"agree": 3, "disagree": 0}}, "r²SCAN against r²SCAN+rVV10": {"on_each_member's_sign": {"agree": 3, "disagree": 0}, "on_each_pair's_order": {"agree": 3, "disagree": 0}, "mean_difference": -0.0967, "mean_absolute_difference_as_percent_of_the_mean_size": 4.6, "mean_absolute_difference_in_changes_between_members_as_percent_of_their_mean_size": 8.8}, "PBEsol against r²SCAN+rVV10": {"on_each_member's_sign": {"agree": 3, "disagree": 0}, "on_each_pair's_order": {"agree": 3, "disagree": 0}, "mean_difference": 0.127, "mean_absolute_difference_as_percent_of_the_mean_size": 6.1, "mean_absolute_difference_in_changes_between_members_as_percent_of_their_mean_size": 1.8}, "LDA against r²SCAN+rVV10": {"on_each_member's_sign": {"agree": 3, "disagree": 0}, "on_each_pair's_order": {"agree": 3, "disagree": 0}, "mean_difference": 0.257, "mean_absolute_difference_as_percent_of_the_mean_size": 12.3, "mean_absolute_difference_in_changes_between_members_as_percent_of_their_mean_size": 7.0}}}, {"quantity": "the wurtzite phase's d33 with its plane clamped, in pm/V", "methods_and_checks": ["DFT, for one domain at 0 K, from structures that the learned potential PET-MAD proposed. Each functional has its own relaxations. Against measurements, the constants d of stress-free cells in r²SCAN+rVV10 had errors of −22 to +28% (9 values) in AlN and its alloys."], "members": [{"member": "Mg", "r²SCAN+rVV10": 10.17, "r²SCAN": 9.78, "PBEsol": 11.97, "LDA": 12.12}, {"member": "Ca", "r²SCAN+rVV10": 8.17, "r²SCAN": 7.58, "PBEsol": 9.6, "LDA": 10.07}, {"member": "Zn", "r²SCAN+rVV10": 7.85, "r²SCAN": 7.56, "PBEsol": 9.18, "LDA": 9.18}], "agreement": {"margin": 0.05, "all methods": {"on_each_member's_sign": {"agree": 3, "disagree": 0}, "on_each_pair's_order": {"agree": 2, "disagree": 0, "too_close_to_tell": 1}}, "r²SCAN against r²SCAN+rVV10": {"on_each_member's_sign": {"agree": 3, "disagree": 0}, "on_each_pair's_order": {"agree": 2, "disagree": 0, "too_close_to_tell": 1}, "mean_difference": -0.423, "mean_absolute_difference_as_percent_of_the_mean_size": 4.8, "mean_absolute_difference_in_changes_between_members_as_percent_of_their_mean_size": 12.9}, "PBEsol against r²SCAN+rVV10": {"on_each_member's_sign": {"agree": 3, "disagree": 0}, "on_each_pair's_order": {"agree": 3, "disagree": 0}, "mean_difference": 1.52, "mean_absolute_difference_as_percent_of_the_mean_size": 17.4, "mean_absolute_difference_in_changes_between_members_as_percent_of_their_mean_size": 20.3}, "LDA against r²SCAN+rVV10": {"on_each_member's_sign": {"agree": 3, "disagree": 0}, "on_each_pair's_order": {"agree": 3, "disagree": 0}, "mean_difference": 1.73, "mean_absolute_difference_as_percent_of_the_mean_size": 19.8, "mean_absolute_difference_in_changes_between_members_as_percent_of_their_mean_size": 26.7}}}, {"quantity": "the wurtzite phase's thickness coupling kt², in %", "methods_and_checks": ["DFT, for one domain at 0 K, from structures that the learned potential PET-MAD proposed. Each functional has its own relaxations. Against measurements, the coupling of stress-free cells in r²SCAN+rVV10 had errors of −4 to +94% (7 values) in AlN and its alloys."], "members": [{"member": "Mg", "r²SCAN+rVV10": 17.5, "r²SCAN": 16.5, "PBEsol": 19.7, "LDA": 20.9}, {"member": "Ca", "r²SCAN+rVV10": 11.0, "r²SCAN": 9.4, "PBEsol": 12.9, "LDA": 14.7}, {"member": "Zn", "r²SCAN+rVV10": 11.8, "r²SCAN": 11.0, "PBEsol": 13.4, "LDA": 14.2}], "agreement": {"margin": 0.15, "all methods": {"on_each_member's_sign": {"agree": 3, "disagree": 0}, "on_each_pair's_order": {"agree": 2, "disagree": 1}}, "r²SCAN against r²SCAN+rVV10": {"on_each_member's_sign": {"agree": 3, "disagree": 0}, "on_each_pair's_order": {"agree": 3, "disagree": 0}, "mean_difference": -1.13, "mean_absolute_difference_as_percent_of_the_mean_size": 8.4, "mean_absolute_difference_in_changes_between_members_as_percent_of_their_mean_size": 12.3}, "PBEsol against r²SCAN+rVV10": {"on_each_member's_sign": {"agree": 3, "disagree": 0}, "on_each_pair's_order": {"agree": 3, "disagree": 0}, "mean_difference": 1.9, "mean_absolute_difference_as_percent_of_the_mean_size": 14.1, "mean_absolute_difference_in_changes_between_members_as_percent_of_their_mean_size": 9.2}, "LDA against r²SCAN+rVV10": {"on_each_member's_sign": {"agree": 3, "disagree": 0}, "on_each_pair's_order": {"agree": 2, "disagree": 1}, "mean_difference": 3.17, "mean_absolute_difference_as_percent_of_the_mean_size": 23.6, "mean_absolute_difference_in_changes_between_members_as_percent_of_their_mean_size": 20.0}}}, {"quantity": "the wurtzite phase's C33, in GPa", "methods_and_checks": ["DFT, for one domain at 0 K, from structures that the learned potential PET-MAD proposed. Each functional has its own relaxations. Against measurements, the stiffness of stress-free cells in r²SCAN+rVV10 had errors of −16 to +14% (19 values) in AlN and its alloys."], "members": [{"member": "Mg", "r²SCAN+rVV10": 233.0, "r²SCAN": 234.0, "PBEsol": 208.0, "LDA": 216.0}, {"member": "Ca", "r²SCAN+rVV10": 220.0, "r²SCAN": 220.0, "PBEsol": 201.0, "LDA": 207.0}, {"member": "Zn", "r²SCAN+rVV10": 266.0, "r²SCAN": 266.0, "PBEsol": 242.0, "LDA": 253.0}], "agreement": {"margin": 1.5, "all methods": {"on_each_member's_sign": {"agree": 3, "disagree": 0}, "on_each_pair's_order": {"agree": 3, "disagree": 0}}, "r²SCAN against r²SCAN+rVV10": {"on_each_member's_sign": {"agree": 3, "disagree": 0}, "on_each_pair's_order": {"agree": 3, "disagree": 0}, "mean_difference": 0.333, "mean_absolute_difference_as_percent_of_the_mean_size": 0.1, "mean_absolute_difference_in_changes_between_members_as_percent_of_their_mean_size": 2.2}, "PBEsol against r²SCAN+rVV10": {"on_each_member's_sign": {"agree": 3, "disagree": 0}, "on_each_pair's_order": {"agree": 3, "disagree": 0}, "mean_difference": -22.7, "mean_absolute_difference_as_percent_of_the_mean_size": 9.5, "mean_absolute_difference_in_changes_between_members_as_percent_of_their_mean_size": 13.0}, "LDA against r²SCAN+rVV10": {"on_each_member's_sign": {"agree": 3, "disagree": 0}, "on_each_pair's_order": {"agree": 3, "disagree": 0}, "mean_difference": -14.3, "mean_absolute_difference_as_percent_of_the_mean_size": 6.0, "mean_absolute_difference_in_changes_between_members_as_percent_of_their_mean_size": 8.7}}}]}